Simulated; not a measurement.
{"formula": "Cr7C3", "space_group": "Pnma", "property": "relaxed structure and ground state", "method": {"name": "r²SCAN", "program": "VASP 6.6.1", "in_general": "The crystal is relaxed with density functional theory in VASP, a plane-wave PAW code, using r²SCAN, a meta-GGA functional, with spin. DFT starts from a learned potential's guess (PET-MAD or PET-OMat) where that lies near the starting structure, and from the starting structure too where the guess goes far. A few collinear magnetic orders are tried wherever a moment survives, and the relaxation keeps the starting symmetry unless such an order lowers it. All this is at 0 K, for perfectly ordered crystals, without zero-point energy, spin–orbit coupling, a Hubbard U or long-range dispersion forces. VASP gives the energies, forces and stresses, and our own optimiser moves the atoms and the cell, with the stress corrected for the finite cutoff.", "caveats": ["In our tests r²SCAN made most magnetic metals' net moments too large, a few by over half. A weak moment can be several times too large, and even a large one may not be real.", "r²SCAN puts the magnetic metals Cr, Fe and Co too low in energy beside many of their compounds, so one that has been made can seem unstable, most of all where that element is among its competing phases. In our tests, the formation energies of CoSb, Co₂P, Zr₂Co, HfCo₂, FeGe, FeSi and Cr₃Si lay about 0.1 to 0.2 eV per atom above measured ones, but those of Pt's alloys with Cr or Fe (CrPt₃, FePt, FePt₃ and Fe₃Pt) lay about as far below."]}, "notes": ["r²SCAN puts the magnetic metals Cr, Fe and Co too low in energy beside many of their compounds, so one that has been made can seem unstable, most of all where that element is among its competing phases. In our tests, the formation energies of CoSb, Co₂P, Zr₂Co, HfCo₂, FeGe, FeSi and Cr₃Si lay about 0.1 to 0.2 eV per atom above measured ones, but those of Pt's alloys with Cr or Fe (CrPt₃, FePt, FePt₃ and Fe₃Pt) lay about as far below.", "In our tests r²SCAN made most magnetic metals' net moments too large, a few by over half. A weak moment can be several times too large, and even a large one may not be real."], "values": {"volume_Å3_per_atom": 9.28, "density_g_per_cm3": 7.16, "formation_energy_eV_per_atom": 0.077, "cohesive_energy_eV_per_atom": 4.64, "band_gap_eV": 0.0, "magnetic_order": "antiferromagnetic", "net_spin_moment_μB_per_formula_unit": 0.0, "largest_atomic_spin_moment_μB": 0.79}, "structure": {"cell": {"a": 4.493, "b": 6.924, "c": 11.932}, "sites": [["Cr", "4c", 0.0576, 0.25, 0.1268], ["Cr", "4c", 0.2478, 0.25, 0.7039], ["Cr", "4c", 0.2645, 0.25, 0.9169], ["Cr", "8d", 0.0561, 0.065, 0.3109], ["Cr", "8d", 0.2524, 0.0659, 0.5194], ["C", "4c", 0.4656, 0.25, 0.0642], ["C", "8d", 0.0371, 0.0325, 0.8459]], "relaxed_in": "r²SCAN", "starting_structure": "a measured one from the Crystallography Open Database", "before_relaxation": {"space_group": "Pnma", "cell": {"a": 4.526, "b": 7.01, "c": 12.142}, "sites": [["Cr", "4c", 0.057, 0.25, 0.126], ["Cr", "4c", 0.25, 0.25, 0.706], ["Cr", "4c", 0.261, 0.25, 0.916], ["Cr", "8d", 0.056, 0.064, 0.311], ["Cr", "8d", 0.25, 0.065, 0.521], ["C", "4c", 0.459, 0.25, 0.062], ["C", "8d", 0.028, 0.029, 0.842]]}}, "measured": ["Measured at an unlisted temperature: a = 4.526 Å, b = 7.010 Å and c = 12.142 Å (Annales de Chimie (Paris) 5, 461, 1970; COD 1009019). The relaxed volume is 3.6% smaller. In the measured cell, the relaxed fractional coordinates put every atom within 0.07 Å of its measured place."], "notes_on_the_results": {"notes": ["Relaxed Cr₇C₃: space group Pnma, 40 atoms in the primitive cell, 9.28 Å³ per atom, 7.16 g/cm³", "Neighbours: Cr1 and Cr4 have 3 C at 1.98 to 2.03 Å and 11 Cr at 2.54 to 2.70 Å. Cr2 and Cr5 have 4 C (2 at 2.07 to 2.08 and 2 at 2.38 to 2.46 Å, the nearest two 93 to 146° apart) and 11 Cr at 2.45 to 2.74 Å. Cr3 has 3 C (1 at 1.98 and 2 at 2.01 Å) and 12 Cr at 2.51 to 2.74 Å. C1 and C2 have 8 Cr (6 at 1.98 to 2.08 and 2 at 2.38 to 2.46 Å).", "Formation energy: 0.077 eV per atom, from antiferromagnetic bcc Cr (space group Im-3m) and graphite (space group P6_3/mmc).", "Cohesive energy: 4.64 eV per atom, from free atoms. The elements' own are Cr 3.47, C 7.61.", "Magnetism: undecided, since a search that included doubled cells couldn't be completed, and an order in one may lie lower. The results here are for the lowest order that was found without doubling the cell, which is antiferromagnetic, with no net moment. There too, the lowest states are too close to rank with confidence. Spins are parallel out to 2.45 Å, and opposed in all of the Cr2–Cr2 pairs at 2.50 Å and in all of the Cr2–Cr5 pairs at 2.54 Å. That leaves out the Cr atoms with smaller moments. The spins form alternating (001) layers, 1.1 to 2.4 Å apart. The moments within atomic spheres, whose radii are about 0.4 of each atom's shortest bond and so grow with it, are Cr1 ±0.17, Cr2 ±0.79, Cr3 ±0.39, Cr4 ±0.13, Cr5 ±0.48 μB. DFT often gives a metal weak moments that the real one lacks, so these may not be real.", "This is the lowest state found from 11 collinear starts (three more did not converge). On the structure relaxed from parallel spins, rougher runs with fewer k-points give the states these energies in meV per magnetic atom, by the share of pairs that are opposed: all of Cr1–Cr4 at 2.56 Å (0.5 μB on only 3/7 of the Cr), 0; all of Cr1–Cr4 at 2.56 Å (0.4 μB on only 3/7 of the Cr), +0.6; all of Cr5–Cr5 at 2.47 Å and none of Cr2–Cr2 at 2.48 Å (0.3 to 0.6 μB on only 4/7 of the Cr), +1.7. The order that ends lowest has none of Cr5–Cr5 at 2.47 Å and all of Cr2–Cr2 at 2.48 Å opposed. Some spins of a parallel start turned over by themselves, so there is no relaxed parallel state to compare with. The list leaves out further states, from +2.1 up. The atoms that count as magnetic here are 3/7 of the Cr.", "Band gap (r²SCAN): none, so it is a metal. The density of states at the Fermi level, averaged over about 0.1 eV, is 0.73 per eV per atom."]}, "run_times": {"this_calculation": ["The learned potential PET-OMat, first guess at the structure, which DFT may not use (40 atoms): 16 s on 4 vCPUs (AMD EPYC).", "VASP, r²SCAN single point (40 atoms, 12 k-points, spin-polarised, light settings): 37 min on 4 vCPUs (Intel Xeon).", "VASP, r²SCAN single point, 13 runs (40 atoms): from 22 min (72 k-points, light settings) to 5.2 h (72 k-points, spin-polarised, light settings) on 16 vCPUs, summing to 33 h.", "VASP, r²SCAN single point (40 atoms, 120 k-points, spin-polarised): 8.8 h on 32 vCPUs (AMD EPYC).", "The learned potential PET-OMat, finite-difference Hessian to precondition DFT's relaxation, 4 runs (40 atoms): 10 to 15 s each on 4 vCPUs, summing to 53 s.", "VASP, r²SCAN relaxation, 2 runs (40 atoms, 60 k-points, spin-polarised): 6.6 h (9 steps) and 9.7 h (18 steps) on 32 vCPUs (AMD EPYC).", "VASP, r²SCAN relaxation (40 atoms, 60 k-points, 3 steps): 62 min on 16 vCPUs (AMD EPYC).", "VASP, r²SCAN single point, unfinished, 5 runs (spin-polarised): from 6.0 h (40 atoms, 72 k-points, light settings) to 6.0 h (40 atoms, 120 k-points) on 16 vCPUs, summing to 30 h.", "VASP, r²SCAN relaxation, unfinished (40 atoms, 60 k-points, spin-polarised): 10 h on 32 vCPUs (AMD EPYC).", "VASP, r²SCAN single point with band energies (40 atoms, 120 k-points, bands at 119 k-points, spin-polarised): 3.7 h on 32 vCPUs (AMD EPYC).", "Together these used 2270 vCPU-hours."]}}